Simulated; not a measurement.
{"formula": "CaCuCl3", "space_group": "C2/c", "property": "band gap", "method": {"name": "HSE06, without phonons or spin–orbit coupling, but for the values that name the coupling", "program": "dft"}, "notes": ["HSE06's band edges were sought on its k-mesh, at points where the ground state's bands lie at or near their edges, and where its own levels pointed to a narrower gap. So a place that symmetry doesn't fix is usually taken from those bands, and is only rough.", "Coordinates of k are in the reciprocal axes of the conventional cell.", "The remaining notes are on the crystal's structure and ground state.", "r²SCAN binds monovalent Cu in halides too weakly against divalent Cu and the metal, by 0.3 to 0.5 eV for each Cu atom in our tests against measurement. So it makes the real CuCl, CuBr and CuI unstable, and halides with less Cu too stable."], "caution": "The crystal's structure or ground state is in some doubt; see the notes after the results.", "values": {"band_gap_eV": 4.03, "gap_type": "indirect, but nearly direct", "valence_top_at": "near k = (0, 0.43, 0)", "conduction_bottom_at": "Γ", "least_direct_gap_eV": 4.05, "least_direct_gap_at": "Γ", "band_gap_with_spin_orbit_eV": 3.97}, "structure": {"cell": {"a": 11.924, "b": 11.736, "c": 6.937, "beta": 101.59}, "sites": [["Ca", "4e", 0, 0.0884, 0.25], ["Ca", "4e", 0, 0.7327, 0.25], ["Cu", "8f", 0.1137, 0.4175, 0.2835], ["Cl", "8f", 0.1201, 0.0883, 0.6283], ["Cl", "8f", 0.128, 0.2526, 0.1222], ["Cl", "8f", 0.1325, 0.4224, 0.612]], "relaxed_in": "r²SCAN+rVV10", "starting_structure": "a calculated one from the Alexandria database"}, "ground_state": {"method": "r²SCAN+rVV10", "program": "dft", "energy_above_hull_meV_per_atom": 43, "band_gap_eV": 2.57, "magnetic_order": "none"}, "notes_on_the_results": {"notes": ["At their nearest, the two edges' k-points lie 0.23 Å⁻¹ apart.", "The gap with spin–orbit coupling is HSE06's, less the 0.06 eV that the coupling takes from the gap in r²SCAN on this structure.", "The remaining notes are on the crystal's structure and ground state.", "The crystal's strongest bonds, judged by their lengths, formed layers before its relaxation, and now form a three-dimensional network."], "on_the_method": {"known_error": "In our tests on ten ionic halides to which it gave 4 to 6 eV, HSE06 was 1.1 to 2.6 eV narrower than the measured band gap."}}, "run_times": {"this_property": ["HSE06 single point with band energies (20 atoms, 24 k-points, bands at 4 k-points): 45 s on 16 vCPUs (Intel Xeon).", "r²SCAN single point (20 atoms, 24 k-points): 25 s on 4 vCPUs (Intel Xeon).", "r²SCAN single point (20 atoms, 96 k-points): 15 s on 16 vCPUs (Intel Xeon).", "r²SCAN single point with band energies, 2 runs (20 atoms, 24 k-points): 12 s (bands at 20 k-points) and 26 s (bands at 67 k-points) on 16 vCPUs (Intel Xeon).", "r²SCAN+SOC single point with band energies (20 atoms, 24 k-points, with a search for the band edges over many further k-points): 37 s on 16 vCPUs (Intel Xeon).", "Together these used 38 vCPU-minutes.", "Of these, the runs added for a study of the band edges with spin–orbit coupling (methods run: r²SCAN, r²SCAN+SOC) used 26 vCPU-minutes.", "A calculation may also rest on runs that weren't added for it."]}}